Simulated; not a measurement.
{"fragment": "SiCl(CH3)3", "formula": "SiC3H9Cl", "face": "Co(0001)", "about": "Part of a network of reactions for the thermal atomic layer deposition of Co on itself. The slab was cut from the crystal at rev-vdW-DF2's lattice (a = 2.478, c = 4.003 Å), and is 6.0 Å thick, with its lowest 50% of atoms held. It's a magnet in rev-vdW-DF2, with up to 1.7 μB on an atom, and the learned potentials that proposed its structures take no spin. In rev-vdW-DF2's tests of this slab with Cl, CO and an adatom, a finer k-mesh than the energies' moved an energy of adsorption by up to 0.02 eV (1.2%), a wider cell (where the site was the same) by 0.01 eV (0.7%), and more held layers by 0.02 eV (0.9%), where the percentages are of those energies' mean size. r²SCAN+rVV10 makes the clean slab a stronger magnet than rev-vdW-DF2 does (1.80 μB an atom against 1.67), and can stand apart on it: counted from CH₄ and H₂, it puts a C atom 0.67 eV higher, against at most 0.13 on the pure metals without spin.", "method": "Plane-wave PAW DFT. rev-vdW-DF2 made the structures and vibrations, from starts that learned potentials proposed, and r²SCAN+rVV10, optB88-vdW and RPBE are single points on those structures. optB88-vdW is close kin to rev-vdW-DF2, so their agreement shows little, and RPBE has no dispersion, so it binds large fragments too weakly. A star marks what is adsorbed. Each fragment is alone in its cell on a clean face, where a film that grows is crowded and rough. Energies are electronic, with no zero-point energy unless they say so. The slab is Co64, with its lowest 32 atoms held, in a cell of 0.85 nm² by 25 Å, with a dipole correction. Its k-mesh is 2×2 shifted for structures and 3×3 shifted for energies, which are extrapolated from a Gaussian smearing of 0.2 eV. Each energy had a search for lower electronic states. rev-vdW-DF2's also tested for a magnet, and the other methods have spin only where it found one. Free molecules and solids were relaxed in rev-vdW-DF2 too, in cells and meshes of their own, and each method has one cutoff for them and the slab. Atoms count as bonded within 1.22 times the sum of their covalent radii plus 0.1 Å, and hollows of different stacking aren't told apart. Wavenumbers are with the slab held still, so by the reduced mass the stretch of a bond to one of its atoms is too low, by up to about half where that atom is much the lighter.", "search": "The learned potential PET-MAD relaxed 112 starts, which were made by bringing the free molecule down onto the face, so a form that lies behind a barrier isn't among them. It then tried 96 changes to the lowest. Another learned potential relaxed 144 more starts. DFT relaxed 5 of the proposed structures.", "known_errors": ["Against 9 binding energies of H, O and small molecules on Ru, Rh and Ir, derived from measurements, the mean absolute error was 0.33 eV (29% of the mean size) in rev-vdW-DF2, 0.49 (43%) in r²SCAN+rVV10, 0.33 (29%) in optB88-vdW and 0.29 (25%) in RPBE. In rev-vdW-DF2, all of them were too strong. RPBE's error is mostly that of NH₃ and two alkanes, which it binds too weakly or not at all. In rev-vdW-DF2, 7 differences between them of over 0.2 eV (0.61 on average) were 25% off, and 100% had the right sign. So rev-vdW-DF2 missed our pass mark (0.2 eV and 25%, with differences under 50% off and 85% right in sign). Trends between faces are barely tested. No measured case had a halogen, a precursor or a large ligand, or was on Mo or a compound.", "A random 75 early fragments were searched again, about three times as hard and from another seed. In rev-vdW-DF2 that found a state over 0.1 eV lower (3% of a mean formation energy) in 6 of them, by at most 0.8 eV. The larger ones among them had had about 50 to 65 starts on PET-MAD, where later ones have 112."], "adsorption_energy_eV": {"reaction": "SiCl(CH3)3(g) → SiCl(CH3)3*", "rev-vdW-DF2": -0.55, "r²SCAN+rVV10": -0.66, "optB88-vdW": -0.65, "RPBE": 0.33, "range": "0.99 eV, 181% of their mean size (0.11 eV without RPBE)", "signs": "differ, but only by RPBE's"}, "formation_energy_eV": {"reaction": "3 CH4(g) + SiH4(g) + HCl(g) → SiCl(CH3)3* + 4 H2(g)", "rev-vdW-DF2": -0.89, "r²SCAN+rVV10": -1.0, "optB88-vdW": -1.03, "RPBE": 0.42, "range": "1.45 eV, 174% of their mean size (0.14 eV without RPBE)", "signs": "differ, but only by RPBE's"}, "desorption": {"about": "Whole, by detailed balance with an ideal gas, assuming that every collision sticks with no barrier, on 15 sites a nm². It may react sooner. The adsorbate's atoms vibrate harmonically on a rigid slab, with imaginary modes and those under 50 cm⁻¹ raised to that, which understates the entropy of what is loosely bound.", "°C": [200, 300, 400], "rev-vdW-DF2_zero_point_change_on_adsorbing_eV": 0.0, "free_energy_of_adsorption_at_10_Pa_eV": {"rev-vdW-DF2": [0.63, 0.87, 1.1], "r²SCAN+rVV10": [0.52, 0.76, 0.99], "optB88-vdW": [0.53, 0.76, 1.0]}, "log10_rate_constant_per_s": {"rev-vdW-DF2": [10.6, 11.5, 12.0], "r²SCAN+rVV10": [9.5, 10.5, 11.2], "optB88-vdW": [9.5, 10.6, 11.3], "range": [1.1, 1.0, 0.8]}, "unbound_at_this_structure_or_too_weakly_bound_for_a_rate_in": ["RPBE"]}, "in_rev-vdW-DF2": {"bonded": "Cl to 1 Co", "bonds_to_the_slab_Å": {"Cl14–Co(s)": [2.53]}, "own_bonds_Å": {"C1–Si5": 1.86, "Si5–C6": 1.87, "Si5–C10": 1.86, "Si5–Cl14": 2.15}, "bader_charge_e": -0.01, "bader_charges_e": {"C1": -0.75, "Si5": 2.77, "C6": -0.72, "C10": -0.75, "Cl14": -0.74}, "work_function_eV": {"clean": 5.21, "with_it": 3.9}, "d_band_centre_of_the_bonded_atoms_when_clean_eV": -1.39, "moment_of_the_cell_μB": {"clean": 106.89, "with_it": 106.74}, "largest_move_of_a_slab_atom_Å": 0.09, "wavenumbers_cm-1": "33 39 40 57 65 85 141 156 164 172 178 217 222 227 405 613 669 679 682 748 749 827 842 846 1240 1240 1248 1383 1385 1390 1396 1407 1414 2904 2906 2943 2977 2978 3014 3015 3016 3030", "structure_Å": "C1 0.00 0.00 3.62; H2 -0.01 0.44 2.61; H3 0.91 -0.62 3.71; H4 0.07 0.83 4.34; Si5 -1.54 -0.99 3.94; C6 -1.52 -1.81 5.63; H7 -0.62 -2.43 5.76; H8 -2.40 -2.45 5.76; H9 -1.53 -1.04 6.42; C10 -3.11 -0.05 3.63; H11 -4.00 -0.69 3.73; H12 -3.20 0.78 4.35; H13 -3.12 0.39 2.62; Cl14 -1.52 -2.66 2.59; Co(s) -1.52 -2.31 0.09"}, "run_times": ["a search for a fragment's poses with the learned potential PET-MAD (78 atoms): 896 s on 16 vCPUs (Intel Xeon).", "relaxations with a learned potential, and not DFT (78 atoms): 20 s on one shared H100.", "rev-vdW-DF2 relaxation of a slab, 6 runs (64 to 78 atoms): 82 to 760 s each on 16 vCPUs (AMD EPYC, Intel Xeon).", "rev-vdW-DF2 single point on a slab, with a search for lower electronic states, 3 runs (64 to 78 atoms): 125 to 431 s each on 16 vCPUs (AMD EPYC, Intel Xeon).", "r²SCAN+rVV10 single point on a slab, with a search for lower electronic states, 2 runs (64 to 78 atoms): 301 to 529 s each on 16 vCPUs (AMD EPYC).", "optB88-vdW single point on a slab, with a search for lower electronic states, 2 runs (64 to 78 atoms): 136 to 418 s each on 16 vCPUs (AMD EPYC, Intel Xeon).", "RPBE single point on a slab, with a search for lower electronic states, 2 runs (64 to 78 atoms): 103 to 116 s each on 16 vCPUs (AMD EPYC).", "rev-vdW-DF2 force constants of an adsorbate by finite differences in the DFT code, 3 runs (78 atoms): 1,613 to 2,162 s each on 16 vCPUs (Intel Xeon)."]}